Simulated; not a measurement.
{"formula": "Cr2MnCo5", "space_group": "I4/mmm", "property": "orbital make-up of the electronic states", "method": {"name": "r²SCAN, with Löwdin's projections of the states", "program": "our DFT code", "known_error": "In our tests on 61 crystals, our DFT code and VASP agreed within 0.05 eV on a centre and 1 point on a share nine times in ten, but another choice of orbitals often changes a share by 10 to 60% of itself, and typically moves a centre by 0.1 eV, or by 0.3 for an early metal's d and 0.7 for a metal's p."}, "notes": ["Our DFT code projects the states on free atoms' orbitals, made orthogonal by Löwdin's method, and our own script averages over energy, so counts and shares are approximate.", "A shell's centre is the mean energy of the middle 80% of its filled states, over all its element's atoms, and its marks are the means around their 10% and 90% points. Its count includes its share of the bonds, so a formally empty shell has one too.", "Energies are from the Fermi level, and states are counted down to −12 eV, or −17 for Cr 3d. A shell may have gaps between its marks, so its centre is a mean and needn't be a level. Weight in a distant band can pull a mark far out, and the centre too.", "Densities of states are of both spins, and are converged to about 5%, except beside narrow peaks and in dips. Those at the Fermi level are averaged over about 0.1 eV, so beside a steep edge they take in its tail.", "The rest of the states lies in shells that aren't named, such as most elements' outer s, or in no orbital, as between the atoms. Most metals' empty p shells aren't projected on, so their neighbours' counts and shares take in part of that weight.", "The remaining notes are on the crystal's structure and ground state.", "r²SCAN puts the magnetic metals Cr, Fe and Co too low in energy beside many of their compounds, so one that has been made can seem unstable, most of all where that element is among its competing phases.", "r²SCAN can give a metal moments that are too large, or that the real one lacks, and can choose the wrong order."], "structure": {"cell": {"a": 3.495, "c": 15.501}, "sites": [["Cr", "4e", 0, 0, 0.2474], ["Mn", "2a", 0, 0, 0], ["Co", "2b", 0, 0, 0.5], ["Co", "8g", 0, 0.5, 0.1227]], "relaxed_in": "r²SCAN", "starting_structure": "a calculated one from the Alexandria database"}, "values": {"filled_shells": {"Cr 3d": {"electrons_per_atom": 5.1, "centre_eV": -2.23, "lower_mark_eV": -4.2, "upper_mark_eV": -0.7}, "Mn 3d": {"electrons_per_atom": 5.8, "centre_eV": -2.39, "lower_mark_eV": -4.7, "upper_mark_eV": -0.9}, "Co 3d": {"electrons_per_atom": 7.7, "centre_eV": -2.7, "lower_mark_eV": -4.6, "upper_mark_eV": -0.9}}, "states_at_the_fermi_level_per_eV_per_atom": 0.85, "mean_states_per_eV_per_atom_in_ranges_from_the_fermi_level": {"−1.5 to 0 eV": 1.18, "−0.3 to 0 eV": 0.64, "0 to 0.3 eV": 0.98, "0 to 1.5 eV": 0.81}, "shares_at_the_fermi_level_percent": {"Co 3d": 63, "Cr 3d": 18, "Mn 3d": 7, "the rest": 12}, "states_at_the_fermi_level_per_eV_per_atom_of_its_element": {"Cr 3d": 0.62, "Mn 3d": 0.5, "Co 3d": 0.85}}, "ground_state": {"method": "r²SCAN", "program": "our DFT code", "energy_above_hull_meV_per_atom": 171, "magnetic_order": "antiferromagnetic"}, "notes_on_the_results": {"notes": ["Within 1.5 eV of the Fermi level the density of states, per eV and atom and averaged over about 0.1 eV, is highest (1.86) at the lower end of that range. Within 1.5 eV of the Fermi level it is lowest (0.50) at the upper end of that range."]}, "run_times": {"this_property": ["Our DFT code, r²SCAN single point with density of states (16 atoms, 300 k-points, 1,805-point k-mesh for the density of states, spin-polarised): 88 s on 16 vCPUs (AMD EPYC)."]}}